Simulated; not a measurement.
{"material": "amorphous Hf₇₀Mg₂₄Lu₆ oxide", "family": "amorphous high-κ oxides", "design": {"base": "Hf", "second": "Lu", "second_percent": 6, "third": "Mg", "third_percent": 24, "fourth": null, "fourth_percent": 0, "nitrogen": 0}, "nominal_atomic_percent": {"Hf": 25.64, "Lu": 2.2, "Mg": 8.79, "O": 63.37}, "method": "One cell of this glass, which learned potentials quenched from the melt and DFT then relaxed. One cell's values scatter about the glass's. Springs kept the hot anions from pairing. So fast a quench leaves more disorder than a real glass has, and the composition may really crystallise or unmix. VASP then calculated the cells in r²SCAN+rVV10 at one k-point, without spin. A cell counts as relaxed if no force is over 0.15 eV/Å. A learned potential proposes how the ions follow a strain or a field, and directions in which it slides are pinned. That can leave one cell's modulus a fifth too high. The moduli are Voigt's averages, an upper bound. Neighbours are counted within 1.32 times the cation's usual distance to its three nearest anions, and their means are over the cations. The mean bond length averages each kind of bond's median. The formation energy is from the elements' crystals and molecules, whose runs had their own cutoff and k-meshes, with no correction. The electrons' responses are plain r²SCAN's. The spectrum is of independent electrons on a finer mesh, with the empty bands raised by HSE06's shift. Tauc's line is fitted where α is 30,000 to 200,000 per cm, and no gap is given where it ends well below the cells' lowest transitions. The index is at 633 nm, from ε∞ in a finite field, with that spectrum's dispersion.", "check_against_measurements": {"summary": "Against measurements on dense films and bulk glasses of oxides and oxynitrides, this method's mean error, and its root-mean-square error in a change, were: density 1% low and 5% (45 cases); Young's modulus 18% low and 21% (29 cases); index 1% high and 3% (34 cases); dielectric constant κ 3% low and 37% (76 cases); Tauc gap 13% low and 23% (31 cases, and 1 with no value). Over amorphous materials of all sorts, they were 1% high and 2% for 50 bond lengths, and 1% high and 13% for 53 coordination numbers. No formation energy or thermal conductivity was compared.", "properties": {"density": {"bar": "met", "least_change_taken_as_resolved": "12%"}, "Young's modulus": {"bar": "missed, with an error in a change of 21% (23% among films), against a bar of 11% and 64% for predicting no change", "least_change_taken_as_resolved": "26%"}, "refractive index": {"bar": "missed, with an error in a change of 4.1% among films, against a bar of 3.5% and 19% for predicting no change", "least_change_taken_as_resolved": "7%"}, "dielectric constant κ": {"bar": "missed, with an error in a change of 37% (45% among films), against a bar of 15% and 90% for predicting no change", "least_change_taken_as_resolved": "57%"}, "Tauc gap": {"bar": "missed, with an error in a change of 23%, against a bar of 9% and 39% for predicting no change", "least_change_taken_as_resolved": "26%"}, "mean bond length": {"bar": "missed, with an error in a change of 2.7% among films, against a bar of 2% and 22% for predicting no change", "least_change_taken_as_resolved": "4%"}, "mean coordination number": {"bar": "missed, with an error in a change of 13% (15% among films), against a bar of 10% and 69% for predicting no change", "least_change_taken_as_resolved": "17%"}}}, "atoms_in_the_cell": {"Hf": 26, "Lu": 2, "Mg": 9, "O": 64}, "density_g_per_cm3": 8.486, "youngs_modulus_gpa": 140.432, "mean_coordination": 6.027, "mean_bond_length_angstrom": 2.105, "formation_energy_ev_per_atom": -3.582, "static_dielectric_constant": 17.606, "refractive_index": 2.025, "tauc_gap_ev": 5.563, "bulk_modulus_gpa": 130.071, "shear_modulus_gpa": 53.192, "electronic_dielectric_constant": 3.987, "hse06_gap_between_levels_at_gamma_ev": 5.277, "failures": [], "structure_from_the_learned_potential": {"cubic_cell_side_angstrom": 10.699, "positions_angstrom": {"Hf": [[5.539, 5.226, 6.103], [5.294, 1.832, 7.555], [2.938, 9.866, 9.01], [10.343, 6.507, 1.617], [2.653, 3.846, 8.975], [7.841, 7.983, 5.471], [6.209, 10.255, 2.811], [2.409, 0.5, 6.188], [1.829, 3.424, 2.051], [7.888, 10.386, 8.073], [2.789, 8.939, 3.824], [7.801, 7.228, 8.642], [7.95, 0.664, 4.935], [0.102, 7.126, 9.094], [5.405, 8.323, 10.408], [3.108, 5.889, 3.796], [8.481, 9.22, 1.006], [5.202, 4.023, 0.857], [0.217, 6.063, 5.245], [0.391, 1.198, 10.006], [10.284, 2.875, 4.415], [7.903, 5.009, 3.182], [8.626, 4.04, 10.136], [3.148, 0.628, 1.444], [2.652, 6.309, 0.551], [2.73, 6.827, 7.437]], "Lu": [[10.22, 2.393, 7.396], [9.022, 1.48, 1.95]], "Mg": [[0.007, 9.026, 6.694], [5.308, 9.523, 6.294], [8.078, 4.13, 6.558], [5.938, 1.201, 10.627], [5.775, 7.082, 2.56], [0.762, 9.291, 1.125], [10.306, 9.672, 3.887], [2.602, 3.5, 5.616], [4.667, 2.389, 4.067]], "O": [[7.477, 6.274, 6.774], [9.884, 0.923, 4.035], [8.33, 10.121, 3.069], [4.107, 10.628, 7.584], [3.863, 4.803, 10.309], [4.328, 7.299, 1.024], [4.554, 6.905, 6.602], [1.597, 8.527, 8.031], [4.242, 4.411, 4.715], [6.12, 5.141, 2.201], [10.005, 4.376, 5.871], [2.971, 4.671, 7.182], [6.62, 1.032, 8.885], [8.779, 5.248, 1.197], [6.275, 1.295, 3.824], [3.869, 1.976, 5.901], [9.644, 0.675, 8.584], [8.64, 3.425, 8.275], [1.184, 9.791, 5.21], [6.573, 8.548, 1.541], [7.341, 6.926, 3.86], [3.869, 8.041, 9.048], [1.569, 0.48, 8.041], [8.876, 9.967, 6.107], [0.87, 2.972, 8.92], [1.002, 5.055, 0.987], [9.867, 5.726, 3.457], [3.41, 4.839, 2.058], [1.104, 2.14, 5.771], [2.965, 2.033, 3.053], [10.059, 8.437, 2.285], [6.875, 8.667, 7.296], [7.207, 0.399, 1.148], [1.974, 5.948, 9.239], [6.526, 9.365, 4.665], [0.57, 6.402, 7.198], [1.484, 4.473, 4.211], [9.254, 5.792, 9.09], [9.306, 7.638, 0.036], [0.149, 2.661, 2.516], [3.709, 9.907, 5.235], [1.112, 7.637, 0.158], [8.725, 2.256, 5.839], [6.98, 4.515, 4.924], [5.958, 3.708, 7.257], [4.234, 10.014, 2.612], [7.375, 9.178, 9.76], [1.991, 2.205, 0.482], [9.861, 7.814, 5.204], [3.973, 2.381, 8.951], [6.616, 0.549, 6.525], [1.746, 10.133, 2.543], [2.127, 6.992, 5.288], [4.295, 7.451, 3.765], [8.495, 3.097, 3.279], [6.325, 6.667, 9.773], [1.862, 7.066, 2.584], [4.756, 2.109, 1.236], [9.68, 2.491, 0.111], [9.994, 10.609, 0.631], [9.498, 8.415, 8.171], [1.827, 10.465, 10.621], [4.434, 10.309, 10.548], [6.803, 3.385, 10.608]]}}, "structure_relaxed_by_dft": {"cubic_cell_side_angstrom": 10.684, "positions_angstrom": {"Hf": [[5.536, 5.229, 6.103], [5.289, 1.815, 7.547], [2.934, 9.853, 9.015], [10.335, 6.492, 1.608], [2.653, 3.853, 8.964], [7.838, 7.969, 5.477], [6.188, 10.222, 2.812], [2.408, 0.494, 6.179], [1.824, 3.423, 2.04], [7.878, 10.376, 8.065], [2.782, 8.906, 3.828], [7.784, 7.222, 8.649], [7.937, 0.655, 4.92], [0.101, 7.11, 9.071], [5.397, 8.32, 10.417], [3.114, 5.869, 3.783], [8.47, 9.203, 1.01], [5.177, 4.011, 0.856], [0.229, 6.052, 5.234], [0.395, 1.193, 9.984], [10.264, 2.884, 4.392], [7.888, 5.017, 3.166], [8.606, 4.033, 10.119], [3.132, 0.623, 1.459], [2.665, 6.325, 0.527], [2.727, 6.823, 7.427]], "Lu": [[10.213, 2.411, 7.374], [8.974, 1.496, 1.93]], "Mg": [[10.677, 9.022, 6.68], [5.308, 9.508, 6.277], [8.057, 4.12, 6.536], [5.927, 1.225, 10.624], [5.765, 7.059, 2.566], [0.753, 9.284, 1.122], [10.321, 9.689, 3.851], [2.609, 3.496, 5.61], [4.664, 2.382, 4.065]], "O": [[7.459, 6.264, 6.767], [9.869, 0.931, 4.017], [8.321, 10.103, 3.061], [4.101, 10.592, 7.572], [3.873, 4.819, 10.277], [4.333, 7.295, 1.056], [4.561, 6.921, 6.617], [1.598, 8.528, 8.01], [4.243, 4.402, 4.709], [6.111, 5.13, 2.182], [9.998, 4.369, 5.872], [2.984, 4.675, 7.167], [6.604, 1.017, 8.886], [8.763, 5.245, 1.183], [6.264, 1.284, 3.809], [3.87, 1.97, 5.9], [9.633, 0.673, 8.552], [8.603, 3.422, 8.264], [1.182, 9.773, 5.211], [6.569, 8.524, 1.55], [7.344, 6.923, 3.855], [3.831, 8.006, 9.097], [1.575, 0.497, 8.048], [8.861, 9.945, 6.099], [0.87, 2.983, 8.915], [1.018, 5.06, 0.975], [9.864, 5.699, 3.449], [3.414, 4.827, 2.039], [1.114, 2.138, 5.752], [2.948, 2.024, 3.057], [10.046, 8.418, 2.28], [6.871, 8.658, 7.294], [7.178, 0.38, 1.148], [1.963, 5.937, 9.22], [6.529, 9.356, 4.657], [0.581, 6.39, 7.185], [1.494, 4.476, 4.199], [9.241, 5.779, 9.07], [9.285, 7.619, 0.024], [0.134, 2.672, 2.495], [3.718, 9.914, 5.209], [1.108, 7.638, 0.154], [8.71, 2.256, 5.817], [6.964, 4.52, 4.907], [5.949, 3.692, 7.239], [4.214, 9.973, 2.594], [7.365, 9.154, 9.752], [1.99, 2.207, 0.474], [9.849, 7.786, 5.207], [3.976, 2.384, 8.951], [6.604, 0.544, 6.514], [1.72, 10.11, 2.563], [2.133, 6.995, 5.272], [4.311, 7.428, 3.793], [8.466, 3.105, 3.269], [6.31, 6.649, 9.781], [1.877, 7.06, 2.578], [4.735, 2.099, 1.258], [9.665, 2.49, 0.098], [9.977, 10.595, 0.618], [9.479, 8.398, 8.156], [1.822, 10.454, 10.622], [4.429, 10.295, 10.537], [6.799, 3.352, 10.628]]}}, "run_times": ["melt and quench on the learned potential PET-MAD-S 1.6 (with VASP's single points, to correct its pressure), 6 runs (101 atoms): 6,065 to 9,370 s each on 4 vCPUs (AMD EPYC).", "r²SCAN+rVV10 relaxation in VASP, 6 runs (101 atoms): 313 to 3,295 s each on 16 vCPUs (AMD EPYC, Intel Xeon).", "r²SCAN response to a field in VASP, 4 runs (101 atoms): 1,412 to 2,659 s each on 16 vCPUs (AMD EPYC, Intel Xeon).", "r²SCAN+rVV10 force constants in VASP, 4 runs (101 atoms): 380 to 1,006 s each on 16 vCPUs (AMD EPYC, Intel Xeon).", "r²SCAN+rVV10 elastic constants in VASP, 6 runs (101 atoms): 518 to 1,839 s each on 16 vCPUs (AMD EPYC, Intel Xeon).", "HSE06 levels in VASP, 4 runs (101 atoms): 222 to 420 s each on 16 vCPUs (AMD EPYC, Intel Xeon).", "r²SCAN optical spectrum in VASP, 4 runs (101 atoms): 667 to 974 s each on 16 vCPUs (AMD EPYC, Intel Xeon)."]}